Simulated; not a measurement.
{"formula": "LiCrP2O7", "space_group": "P2_1", "property": "effective masses", "method": {"name": "r²SCAN+U without spin–orbit coupling or phonons, as the bare bands' conductivity masses, averaged over each edge's carriers at 300 K", "program": "The DFT code and BoltzTraP2 26.3.1"}, "notes": ["A carrier's mass is the harmonic mean over directions.", "The distance to the next band is the least at one k-point, among the states within 0.1 eV of the edge.", "A density-of-states mass is that of one band with both spins which would hold as many carriers.", "The moments are held in their order, which a real crystal may have lost at 300 K. Another order, even of nearly the same energy, can halve or double a heavy mass.", "These masses can depend strongly on the U, and with the same U two codes differed by a quarter in one of our tests. Real carriers in such a crystal may hop as small polarons, which are left out.", "Coordinates of k are in the reciprocal axes of the conventional cell.", "The remaining notes are on the crystal's structure and ground state.", "In our tests on oxides, the gap in r²SCAN with a U missed measured ones by 0.5 eV on average, and was about as often too wide as too narrow.", "r²SCAN+U can choose the wrong magnetic order, or give one to a crystal that really has none."], "caution": "Some of these results are doubtful; see the notes after them.", "structure": {"cell": {"a": 4.791, "b": 8.01, "c": 6.94, "beta": 108.9}, "sites": [["Li", "2a", 0.1782, 0, 0.1754], ["Cr", "2a", 0.2161, 0.3645, 0.2287], ["P", "2a", 0.2082, 0.0812, 0.5852], ["P", "2a", 0.4021, 0.6847, 0.0219], ["O", "2a", 0.0629, 0.5431, 0.3573], ["O", "2a", 0.1313, 0.1712, 0.3819], ["O", "2a", 0.1854, 0.8291, 0.9776], ["O", "2a", 0.2492, 0.5165, 0.0111], ["O", "2a", 0.3944, 0.9273, 0.5864], ["O", "2a", 0.3952, 0.183, 0.1067], ["O", "2a", 0.4022, 0.2159, 0.7463]], "relaxed_in": "r²SCAN+U (U = 1 eV on Cr)", "starting_structure": "a measured one from the Crystallography Open Database"}, "values": {"electron_mass_mₑ": 2.4, "electron_masses_by_direction_mₑ": {"along b": 1.9, "at 19° from c": 2.0, "at 19° from the normal to the bc plane": 4.4}, "electron_density_of_states_mass_mₑ": 2.2, "effective_density_of_conduction_states_at_300_K_per_cm3": 8e+19, "conduction_bottom_at": "near k = (0.25, 0, 0.23)", "distance_to_the_next_conduction_band_of_its_spin_eV": 0.16, "distance_to_the_conduction_bottom_of_the_other_spin_eV": 1.13, "hole_mass_mₑ": 6.0, "hole_masses_by_direction_mₑ": {"at 2° from a": 3.0, "along b": 7.5, "at 2° from the normal to the ab plane": 27}, "hole_density_of_states_mass_mₑ": 4.1, "effective_density_of_valence_states_at_300_K_per_cm3": 2.1e+20, "valence_top_at": "zone-boundary point k = (0.5, 0, −0.5)", "distance_to_the_next_valence_band_of_its_spin_eV": 0.0, "distance_to_the_valence_top_of_the_other_spin_eV": 0.83}, "ground_state": {"method": "r²SCAN+U", "program": "dft", "energy_above_hull_meV_per_atom": 0, "magnetic_order": "ferromagnetic", "kind_of_order_is_decided_in_this_method": false}, "notes_on_the_results": {"notes": ["The remaining notes are on the crystal's structure and ground state.", "The magnetic order is undecided, since the lowest states are too close to rank with confidence.", "The gap depends on the order: in r²SCAN+U and on the same k-points, another state, with opposed spins and no net moment, has a gap that is 0.31 eV wider."], "on_the_method": {"known_error": "We have no test on magnets or on bands as narrow as its holes', whose masses depend strongly on the functional and the U, and whose real carriers often hop as small polarons."}}, "run_times": {"this_property": ["r²SCAN+U single point with band energies, 5 runs (22 atoms, 144 k-points, spin-polarised): from 38 s (bands at 72 k-points) to 1.9 min (bands at 320 k-points) on 16 vCPUs (AMD EPYC), summing to 6.5 min.", "BoltzTraP2, band interpolation and Boltzmann transport (22 atoms, 7 bands, 581 irreducible k-points): 11 s on 4 vCPUs (AMD EPYC).", "Together these used 1.7 vCPU-hours."]}}